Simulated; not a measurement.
{"formula": "TmIn3", "space_group": "Pm-3m", "property": "relaxed structure and ground state", "method": {"name": "PBE", "program": "our DFT code", "in_general": "The crystal is relaxed with density functional theory in our DFT code, a plane-wave PAW code, using PBE, a GGA functional, with spin. DFT starts from a learned potential's guess (PET-MAD or PET-OMat) where that lies near the starting structure, and from the starting structure too where the guess goes far. A few collinear magnetic orders are tried wherever a moment survives, and the relaxation keeps the starting symmetry unless such an order lowers it. All this is at 0 K, for perfectly ordered crystals, without zero-point energy, spin–orbit coupling, a Hubbard U or long-range dispersion forces.", "caveats": ["Holding 4f in the core can leave false steps in formation energy against La and Lu, which keep it in the valence. We haven't measured them in PBE. A frozen 4f shell overstates the lanthanides' contraction. In our r²SCAN tests against measured cells, insulators' volumes were typically 2% too large with Pr or Nd and 1 to 2% too small with Dy to Tm, against 0.5% too large with Y, La or Lu.", "Our PAW files hold the 4f electrons of Tm in the core, as those of a trivalent ion, so its 4f moments and levels are left out unless a method treats that shell by name."]}, "notes": ["Tm is calculated as trivalent, with its 4f electrons held in the core, so their moment and levels are left out. Its PAW file is pslibrary's, regenerated by Quantum ESPRESSO 7.5's atomic code with an added f projector that was set by agreement with VASP.", "Holding 4f in the core can leave false steps in formation energy against La and Lu, which keep it in the valence. We haven't measured them in PBE. A frozen 4f shell overstates the lanthanides' contraction. In our r²SCAN tests against measured cells, insulators' volumes were typically 2% too large with Pr or Nd and 1 to 2% too small with Dy to Tm, against 0.5% too large with Y, La or Lu."], "values": {"volume_Å3_per_atom": 24.71, "density_g_per_cm3": 8.63, "formation_energy_eV_per_atom": -0.364, "band_gap_eV": 0.0, "magnetic_order_without_4f_moments": "none"}, "structure": {"cell": {"a": 4.623}, "sites": [["Tm", "1a", 0, 0, 0], ["In", "3c", 0, 0.5, 0.5]], "relaxed_in": "PBE", "starting_structure": "a measured one from the Crystallography Open Database", "before_relaxation": {"space_group": "Pm-3m", "cell": {"a": 4.549}, "sites": [["Tm", "1a", 0, 0, 0], ["In", "3c", 0, 0.5, 0.5]]}}, "measured": ["Measured at an unlisted temperature: a = 4.549 Å (Yatsenko et al., Journal of the Less-Common Metals 90, 95, 1983; COD 1539395). The relaxed volume is 5.0% larger."], "notes_on_the_results": {"notes": ["Relaxed TmIn₃: space group Pm-3m, 4 atoms in the primitive cell, 24.71 Å³ per atom, 8.63 g/cm³", "Neighbours: Tm has 12 In at 3.27 Å [cuboctahedron]. In has 4 Tm at 3.27 Å and 8 In at 3.27 Å [cuboctahedron].", "Formation energy: −0.364 eV per atom, from hcp Tm (space group P6_3/mmc) and tetragonal In (space group I4/mmm).", "Magnetism: no moments. No lower state came from starting with parallel or opposed spins. Tm's 4f moment is left out, since its 4f electrons are held in the core.", "Band gap (PBE): none, so it is a metal. The density of states at the Fermi level, averaged over about 0.1 eV, is 0.58 per eV per atom."]}, "run_times": {"this_calculation": ["Our DFT code, PBE single point, 8 runs: from 2 s (4 atoms, 500 k-points, light settings) to 17 s (8 atoms, 250 k-points, spin-polarised, light settings) on 4 vCPUs (Intel Xeon), summing to 54 s.", "Our DFT code, PBE relaxation, 2 runs (4 atoms, 4 steps): 8 s (500 k-points) and 17 s (2,000 k-points) on 4 vCPUs (Intel Xeon).", "Our DFT code, PBE single point with band energies (4 atoms, 500 k-points, bands at 85 k-points): 5 s on 4 vCPUs (Intel Xeon).", "Together these used 5.6 vCPU-minutes."]}}